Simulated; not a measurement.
{"formula": "WNiPt6", "space_group": "I4/mmm", "property": "plasma frequency and Fermi velocity", "method": {"name": "r²SCAN", "program": "The DFT code and BoltzTraP2 26.3.1", "known_error": "In our tests on 28 metals, its plasma frequencies missed the measured ones by 13% in the median and were mostly too high, most of all in the magnets Fe and FeSn, at 1.7 and 2.6 times the measured."}, "notes": ["BoltzTraP2 interpolated the bands from 2669 irreducible k-points. The sums over the Fermi surface are at 300 K, without spin–orbit coupling. The plasma frequency is Drude's, unscreened. All electrons are taken to have one mean free path λ, which isn't calculated. Correlations that make electrons heavier are left out."], "structure": {"cell": {"a": 3.89, "c": 15.608}, "sites": [["W", "2a", 0, 0, 0], ["Ni", "2b", 0, 0, 0.5], ["Pt", "4e", 0, 0, 0.2531], ["Pt", "8g", 0, 0.5, 0.1156]], "relaxed_in": "r²SCAN", "starting_structure": "a calculated one from the Alexandria database"}, "values": {"plasma_frequency_eV": 4.49, "rms_fermi_velocity_1e5_m_per_s": 4.23, "resistivity_times_mean_free_path_1e-16_ohm_m2": 11.3, "lowest_plasma_frequency_eV": 4.06, "highest_plasma_frequency_eV": 4.69, "resistivity_times_mean_free_path_along_best_axis_1e-16_ohm_m2": 11.0, "resistivity_times_mean_free_path_along_worst_axis_1e-16_ohm_m2": 11.9}, "ground_state": {"method": "r²SCAN", "program": "dft", "energy_above_hull_meV_per_atom": 38, "magnetic_order": "none"}, "notes_on_the_results": {"notes": ["The plasma frequency is 4.69 eV in the ab plane and 4.06 along c, with a root mean square of 4.49. On their own k-mesh, these sums have 0.64 states per eV and atom at the Fermi level.", "The resistivity times λ is 11.0 × 10⁻¹⁶ Ω m² in the ab plane and 11.9 along c, with a harmonic mean of 11.3."]}, "run_times": {"this_property": ["r²SCAN single point with band energies, 2 runs (8 atoms, 400 k-points): 14 s (bands at 65 k-points) and 20 s (bands at 161 k-points) on 4 vCPUs (Intel Xeon).", "r²SCAN single point with band energies, 9 runs (8 atoms, 400 k-points): from 8 s (bands at 387 k-points) to 37 s (bands at 1,066 k-points) on 16 vCPUs, summing to 2.6 min.", "BoltzTraP2, band interpolation and Boltzmann transport, 5 runs (8 atoms): from 3 s (8 bands, 65 irreducible k-points) to 50 s (9 bands, 2,669 irreducible k-points) on 4 vCPUs (AMD EPYC), summing to 72 s.", "Together these used 49 vCPU-minutes."]}}